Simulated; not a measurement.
{"formula": "Ag6SbAsS6", "space_group": "R3", "property": "band gap", "method": {"name": "HSE06, without phonons or spin–orbit coupling, but for the values that name the coupling", "program": "dft", "known_error": "In our tests on 80 compounds of Cu or Ag, HSE06 missed the measured gap by 0.35 eV on average, and was usually too narrow."}, "notes": ["HSE06's band edges were sought on its k-mesh, at points where the ground state's bands lie at or near their edges, and where its own levels pointed to a narrower gap. So a place that symmetry doesn't fix is usually taken from those bands, and is only rough.", "The change that spin–orbit coupling makes to the gap is from HSE06 made self-consistent with it.", "Coordinates of k are in the reciprocal axes of the conventional cell."], "values": {"band_gap_eV": 1.79, "gap_type": "indirect", "valence_top_at": "Γ", "conduction_bottom_at": "zone-boundary point k = (0.5, 0.5, 0)", "least_direct_gap_eV": 2.45, "least_direct_gap_at": "near k = (0.2, −0.03, 0.01)", "band_gap_with_spin_orbit_eV": 1.78, "least_direct_gap_with_spin_orbit_eV": 2.36}, "structure": {"cell": {"a": 10.862, "c": 9.166}, "sites": [["Ag", "9b", 0.027, 0.6111, 0], ["Ag", "9b", 0.0453, 0.4046, 0.4709], ["Sb", "3a", 0, 0, 0.1154], ["As", "3a", 0, 0, 0.6011], ["S", "9b", 0.2137, 0.1028, 0.4823], ["S", "9b", 0.2098, 0.7704, 0.648]], "relaxed_in": "r²SCAN", "starting_structure": "a calculated one from the Materials Project"}, "ground_state": {"method": "r²SCAN", "program": "dft", "energy_above_hull_meV_per_atom": 7, "band_gap_eV": 1.25, "band_gap_with_spin_orbit_eV": 1.24, "magnetic_order": "none"}, "run_times": {"this_property": ["HSE06 single point with band energies, 2 runs (14 atoms): 38 s (3×3×3 k-mesh, bands at 2 k-points) and 76 s (54 k-points, bands at 5 k-points) on 16 vCPUs (AMD EPYC).", "HSE06+SOC single point with band energies (14 atoms, 3×3×3 k-mesh, bands at 2 k-points): 3.7 min on 32 vCPUs (AMD EPYC).", "Together these used 2.5 vCPU-hours."]}}